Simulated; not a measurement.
{"formula": "Pd8GaSb2", "space_group": "C2/m", "property": "orbital make-up of the electronic states", "method": {"name": "r²SCAN, with Löwdin's projections of the states", "program": "our DFT code", "known_error": "In our tests on 61 crystals, our DFT code and VASP agreed within 0.05 eV on a centre and 1 point on a share nine times in ten, but another choice of orbitals often changes a share by 10 to 60% of itself, and typically moves a centre by 0.1 eV, or by 0.3 for an early metal's d and 0.7 for a metal's p."}, "notes": ["Our DFT code projects the states on free atoms' orbitals, made orthogonal by Löwdin's method, and our own script averages over energy, so counts and shares are approximate.", "A shell's centre is the mean energy of the middle 80% of its filled states, over all its element's atoms, and its marks are the means around their 10% and 90% points. Its count includes its share of the bonds, so a formally empty shell has one too.", "Energies are from the Fermi level, and states are counted down to −12 eV, or −17 for Ga 4s, Ga 4p, Sb 5s and Sb 5p. A shell may have gaps between its marks, so its centre is a mean and needn't be a level. Weight in a distant band can pull a mark far out, and the centre too.", "Densities of states are of both spins, and are converged to about 5%, except beside narrow peaks and in dips. Those at the Fermi level are averaged over about 0.1 eV, so beside a steep edge they take in its tail.", "The rest of the states lies in shells that aren't named, such as most elements' outer s, or in no orbital, as between the atoms. Most metals' empty p shells aren't projected on, so their neighbours' counts and shares take in part of that weight.", "These states are calculated without spin–orbit coupling, which would split Sb 5p."], "values": {"filled_shells": {"Pd 4d": {"electrons_per_atom": 9.4, "centre_eV": -2.9, "lower_mark_eV": -4.9, "upper_mark_eV": -1.2}, "Ga 4s": {"electrons_per_atom": 1.2, "centre_eV": -7.15, "lower_mark_eV": -8.2, "upper_mark_eV": -2.0}, "Ga 4p": {"electrons_per_atom": 2.1, "centre_eV": -3.54, "lower_mark_eV": -5.6, "upper_mark_eV": -0.6}, "Sb 5s": {"electrons_per_atom": 1.5, "centre_eV": -10.3, "lower_mark_eV": -11.4, "upper_mark_eV": -2.9}, "Sb 5p": {"electrons_per_atom": 3.2, "centre_eV": -4.52, "lower_mark_eV": -6.2, "upper_mark_eV": -0.9}}, "states_at_the_fermi_level_per_eV_per_atom": 0.36, "mean_states_per_eV_per_atom_in_ranges_from_the_fermi_level": {"−1.5 to 0 eV": 0.82, "−0.3 to 0 eV": 0.38, "0 to 0.3 eV": 0.37, "0 to 1.5 eV": 0.32}, "shares_at_the_fermi_level_percent": {"Pd 4d": 51, "Sb 5p": 22, "Ga 4p": 9, "Sb 5s": 3, "Ga 4s": 2, "the rest": 14}, "states_at_the_fermi_level_per_eV_per_atom_of_its_element": {"Pd 4d": 0.25, "Ga 4s": 0.059, "Ga 4p": 0.35, "Sb 5s": 0.06, "Sb 5p": 0.44}}, "structure": {"cell": {"a": 14.265, "b": 4.268, "c": 6.418, "beta": 113.1}, "sites": [["Pd", "4i", 0.0893, 0, 0.4343], ["Pd", "4i", 0.1672, 0, 0.9377], ["Pd", "4i", 0.3156, 0, 0.7375], ["Pd", "4i", 0.474, 0, 0.1953], ["Ga", "2a", 0, 0, 0], ["Sb", "4i", 0.323, 0, 0.3297]], "relaxed_in": "r²SCAN", "starting_structure": "a calculated one from the Alexandria database"}, "ground_state": {"method": "r²SCAN", "program": "our DFT code", "energy_above_hull_meV_per_atom": 37, "magnetic_order": "none"}, "notes_on_the_results": {"notes": ["Within 1.5 eV of the Fermi level the density of states, per eV and atom and averaged over about 0.1 eV, is highest (1.65) at the lower end of that range. Within 1.5 eV of the Fermi level it is lowest (0.27) at +0.95 eV."]}, "run_times": {"this_property": ["Our DFT code, r²SCAN single point with density of states (11 atoms, 486 k-points, 2,816-point k-mesh for the density of states): 2.4 min on 16 vCPUs (Intel Xeon)."]}}